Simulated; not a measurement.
{"formula": "LiPuCl5", "space_group": "C2/c", "property": "Bader charges", "method": {"name": "r²SCAN+U (U = 1 eV on Pu), with Bader's analysis of the density", "program": "our DFT code", "known_error": "In our tests on over 100 crystals, our DFT code's and VASP's mean charges of an element differed by 0.01 e in the median, and by about 0.3 e at most, in perchlorates, where our DFT code's match a calculation with all the electrons."}, "notes": ["A Bader charge is not an oxidation state: in a salt it's usually smaller, and in an alloy it also counts how the atoms share the space.", "Our own script averages the atoms' charges, and gives any maximum of the density on a bond between two like atoms of a non-metal or metalloid to those atoms.", "The values leave out spin–orbit coupling.", "The remaining notes are on the crystal's structure and ground state.", "r²SCAN+U can choose the wrong magnetic order, or give one to a crystal that really has none."], "caution": "The crystal's structure or ground state is in some doubt; see the notes after the results.", "values": {"mean_charges_e": {"Li": 0.91, "Pu": 2.31, "Cl": -0.64}, "mean_basin_volumes_Å3": {"Li": 3.8, "Pu": 18.2, "Cl": 35.5}}, "structure": {"cell": {"a": 10.42, "b": 9.506, "c": 9.861, "beta": 118.09}, "sites": [["Li", "4e", 0, 0.1352, 0.25], ["Pu", "4c", 0.25, 0.25, 0], ["Cl", "4e", 0, 0.678, 0.25], ["Cl", "8f", 0.1191, 0.2971, 0.1606], ["Cl", "8f", 0.1645, -0.0076, 0.9691]], "relaxed_in": "r²SCAN+U (U = 1 eV on Pu)", "starting_structure": "a calculated one from the Alexandria database"}, "ground_state": {"method": "r²SCAN+U", "program": "our DFT code", "energy_above_hull_meV_per_atom": 34, "magnetic_order": "ferromagnetic", "kind_of_order_is_decided_in_this_method": false}, "notes_on_the_results": {"notes": ["The basins leave out 7% of the cell, where the density is under 0.001 electrons per bohr³.", "The remaining notes are on the crystal's structure and ground state.", "The ground state's moments on plutonium are the spins alone, without the orbital moments that spin–orbit coupling brings. The real moments on plutonium, and their order, may be quite different, or they may vanish.", "The magnetic order is undecided, since the lowest states are too close to rank with confidence.", "The gap depends on the order: in r²SCAN+U and on the same k-points, another state, with opposed spins and no net moment, has a gap that is 0.12 eV wider."]}, "run_times": {"this_property": ["Our DFT code, r²SCAN+U single point with Bader charges (14 atoms, 96 k-points, spin-polarised): 33 s on 16 vCPUs (AMD EPYC)."]}}